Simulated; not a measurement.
{"formula": "Sc2NiGa5", "space_group": "I4/mmm", "property": "electric field gradients and quadrupole couplings", "method": {"name": "r²SCAN", "program": "our DFT code", "known_error": "In our tests on 74 crystals, none a known magnet or with a U, 83 quadrupole couplings lay typically 10% from the measured ones, but small ones can be far off, and in four salts with nearly degenerate d orbitals Fe's Mössbauer splittings were mostly 1.6 to 3 times too large."}, "notes": ["The gradients are for atoms at rest. Vzz is the tensor's principal value of largest size. A coupling is the size of eQVzz/h, for the isotope's tabulated quadrupole moment Q (Stone, IAEA, INDC(NDS)-0833, 2021). A site's number counts its element's sites in the structure's order.", "The gradient at Ni is less sure than the known error says. In our repeats of gradients over 0.3 × 10²¹ V/m² that passed our other checks, our DFT code's and VASP's sizes differed by over a quarter at 17 of 48 sites of Ni and 12 of 44 of Ir, against 4% of all others.", "The gradients are those of the magnetic state, whose order, uneven filling of the orbitals or slight distortion can give a site a gradient or an asymmetry that the structure's symmetry forbids. Where it makes a site's atoms differ, the largest is given. An NQR line leaves out the hyperfine field of that order, which would split it."], "caution": "Some of these results are doubtful; see the notes after them.", "structure": {"cell": {"a": 5.648, "c": 8.005}, "sites": [["Sc", "4c", 0, 0.5, 0], ["Ni", "2a", 0, 0, 0], ["Ga", "2b", 0, 0, 0.5], ["Ga", "8f", 0.25, 0.25, 0.25]], "relaxed_in": "r²SCAN", "starting_structure": "a calculated one from the Alexandria database"}, "values": {"sites": {"Sc": {"Vzz_1e21_V_per_m2": -1.08, "asymmetry": 0.23, "isotope": "45Sc", "quadrupole_coupling_size_MHz": 5.74, "highest_NQR_line_MHz": 1.22}, "Ni": {"Vzz_1e21_V_per_m2": 1.95, "asymmetry": 0.0, "isotope": "61Ni", "quadrupole_coupling_size_MHz": 7.65, "highest_NQR_line_MHz": 3.83}, "Ga1": {"Vzz_1e21_V_per_m2": 5.25, "asymmetry": 0.0, "Vzz_axis": "along c", "isotope": "69Ga", "quadrupole_coupling_size_MHz": 21.7, "highest_NQR_line_MHz": 10.8}, "Ga2": {"Vzz_1e21_V_per_m2": 5.93, "asymmetry": 0.3, "Vzz_axis": "at 35° to its shortest bond (to Ga)", "isotope": "69Ga", "quadrupole_coupling_size_MHz": 24.5, "highest_NQR_line_MHz": 12.4}}}, "ground_state": {"method": "r²SCAN", "program": "our DFT code", "energy_above_hull_meV_per_atom": 113, "magnetic_order": "antiferromagnetic", "kind_of_order_is_decided_in_this_method": false}, "notes_on_the_results": {"notes": ["By Löwdin's projections, Ga1's p orbital along the axis of Vzz holds 0.62 electrons, and the two across it 0.77 each on average; Ga2's p orbital along the axis of Vzz holds 0.64 electrons, and the two across it 0.82 each on average. These counts move charge from anions to cations, so they compare only between sites with like neighbours, and to about 0.03 electron. In our tests an imbalance of under 0.2 electron followed the gradient poorly.", "At Sc and Ni, a coarser mesh of k-points may change the gradient by up to a quarter, or by 0.04 × 10²¹ V/m² where it is small.", "The remaining notes are on the crystal's structure and ground state.", "The magnetic order is undecided, since the lowest states are too close to rank with confidence. Only some starts reach its moments, and DFT often gives such a metal moments that the real one lacks, so this one's may not be real."]}, "run_times": {"this_property": ["Our DFT code, r²SCAN single point with electric field gradients, 2 runs (16 atoms, spin-polarised): 40 s (720 k-points) and 49 s (384 k-points) on 16 vCPUs.", "Our DFT code, r²SCAN single point (16 atoms, 392 k-points, spin-polarised): 77 s on 16 vCPUs (Intel Xeon).", "Together these used 44 vCPU-minutes."]}}